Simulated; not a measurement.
{"formula": "YMn2P2", "space_group": "I4/mmm", "property": "altermagnetism and spin splitting", "method": {"name": "r²SCAN", "program": "our DFT code", "known_error": "Its classing of a given order agreed with a second analysis for all 137 antiferromagnets in our tests, so it is as sure as the calculated order and structure."}, "notes": ["In the calculated order, spins are opposed in half of the Mn–Mn pairs at 2.68 Å and in half at 3.79 Å. The real crystal's pattern can be another.", "The remaining notes are on the crystal's structure and ground state.", "A non-collinear magnetic order, of which none was calculated, may be lower.", "r²SCAN can give a metal moments that are too large, or that the real one lacks, and can choose the wrong order."], "caution": "The crystal's structure or ground state is in some doubt; see the notes after the results.", "structure": {"cell": {"a": 3.79, "c": 11.211}, "sites": [["Y", "2a", 0, 0, 0], ["Mn", "4d", 0, 0.5, 0.25], ["P", "4e", 0, 0, 0.3736]], "relaxed_in": "r²SCAN", "starting_structure": "a calculated one from the Alexandria database"}, "values": {"is_altermagnet": false, "largest_spin_moment_within_a_sphere_μB": 2.89}, "ground_state": {"method": "r²SCAN", "program": "our DFT code", "energy_above_hull_meV_per_atom": 152, "magnetic_order": "antiferromagnetic"}, "repeats": [{"of": "an analysis of altermagnetism", "report": ["VASP calculated it again in r²SCAN, from its magnetic order and with no atom moved. The largest moment in an atom's sphere is 2.90 μB, where it was 2.89.", "Spin symmetry: it isn't an altermagnet, since a translation takes one spin's atoms to the other's, which makes the two spins' bands the same at every k-point. None of the orders that the ground state searched is one.", "VASP made no search of its own for magnetic orders."], "run_times": {"this_calculation": ["VASP, r²SCAN single point (10 atoms, 36 k-points, spin-polarised, light settings): 4.0 min on 4 vCPUs (AMD EPYC).", "VASP, r²SCAN single point (10 atoms, 288 k-points, spin-polarised): 7.1 min on 16 vCPUs (Intel Xeon).", "Together these used 2.2 vCPU-hours."]}}], "notes_on_the_results": {"notes": ["It isn't an altermagnet, since a translation takes one spin's atoms to the other's, which makes the two spins' bands the same at every k-point. None of the orders that were searched is one.", "The remaining notes are on the crystal's structure and ground state.", "In its magnetic order, a distortion strains the crystal by up to 2.6% and shifts atoms by up to 0.06 Å, which is averaged out in the structure that is given."]}}